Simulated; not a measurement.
{"formula": "AgCO2N3", "space_group": "Pbcm", "property": "relaxed structure and formation energy", "method": {"name": "r²SCAN", "program": "dft", "known_error": "On compounds other than oxides and halides in our tests, it missed measured formation enthalpies by 0.06 eV per atom and volumes by 1.6% on average. Its competing phases and elements may have used any of our builds. Put on one zero, their energies agreed within 0.13 meV per atom in nine of ten, but about one magnetic run in fifty ended in another state."}, "notes": ["The hull is built from a list of measured and predicted phases of these elements, in the same method. Most of those were relaxed by a learned potential and then loosely by DFT, which in a few left the potential's cell as it was.", "In our tests the cohesive energies of 22 transition metals missed by 0.4 eV per atom on average, and a compound carries its elements' errors in proportion.", "A label such as O1 counts that element's sites, in the structure's order.", "The formation energy is relative to fcc Ag, graphite, O₂ molecules and N₂ molecules.", "Our list of phases has no other structure of this formula, so none was compared.", "r²SCAN puts Cu's and Ag's filled d levels too high, so such a compound's gap is typically 0.6 to 1.1 eV too narrow, and can close."], "structure": {"cell": {"a": 5.536, "b": 12.339, "c": 5.661}, "sites": [["Ag", "4d", 0.0217, 0.2125, 0.25], ["C", "4d", 0.1734, 0.47, 0.25], ["O", "4d", 0.3861, 0.0217, 0.25], ["O", "4d", 0.5184, 0.6929, 0.25], ["N", "4d", 0.1091, 0.3804, 0.25], ["N", "4d", 0.2229, 0.5736, 0.25], ["N", "4d", 0.4657, 0.596, 0.25]], "relaxed_in": "r²SCAN", "before_relaxation": {"source": "a calculated one from the Materials Project", "space_group": "Pbcm", "cell": {"a": 5.574, "b": 12.588, "c": 5.788}, "sites": [["Ag", "4d", 0.0511, 0.1971, 0.25], ["C", "4d", 0.1676, 0.4566, 0.25], ["O", "4d", 0.3988, 0.0166, 0.25], ["O", "4d", 0.4876, 0.6844, 0.25], ["N", "4d", 0.1132, 0.3666, 0.25], ["N", "4d", 0.2047, 0.5595, 0.25], ["N", "4d", 0.4449, 0.5872, 0.25]]}}, "values": {"formation_energy_eV_per_atom": 0.178, "energy_above_hull_meV_per_atom": 770, "cohesive_energy_eV_per_atom": 4.18, "band_gap_eV": 2.73, "gap_is_direct": false, "least_direct_gap_eV": 2.79, "density_g_per_cm3": 3.33, "volume_Å3_per_atom": 13.81, "magnetic_order": "none", "dimensions_of_bonding": 3, "is_polar": false, "nearest_neighbours_Å": {"C–N": 1.16, "O–N": 1.23, "Ag–N": 2.13}, "neighbours": {"Ag": "2 N at 2.13 and 2.18 Å (155° apart), 2 O at 2.56 and 3.00 Å and 2 Ag at 2.98 Å [3 more N at 3.06 to 3.09 Å]", "C": "2 N at 1.16 and 1.31 Å (174° apart)", "O1": "1 N at 1.23 Å", "O2": "1 N at 1.23 Å and 2 Ag at 2.56 and 3.00 Å", "N1": "1 C at 1.16 Å and 1 Ag at 2.13 Å (C–N–Ag 175°)", "N2": "1 C at 1.31 Å, 1 N at 1.37 Å (C–N–N 114°) and 1 Ag at 2.18 Å", "N3": "2 O at 1.23 Å (124° apart) and 1 N at 1.37 Å"}, "shortest_distances_of_other_pairs_Å": {"Ag–C": 3.18}, "lowest_mixture_of_other_formulas": [{"formula": "N2", "space_group": "Pa-3", "share_of_atoms": 0.429, "formation_energy_eV_per_atom": -0.016, "structure_is_from": "the Materials Project"}, {"formula": "CO2", "space_group": "Pa-3", "share_of_atoms": 0.429, "formation_energy_eV_per_atom": -1.365, "structure_is_from": "the Materials Project"}, {"formula": "Ag", "share_of_atoms": 0.143}], "energy_above_that_mixture_meV_per_atom": 770}, "notes_on_the_results": {"notes": ["DFT reaches this structure both by itself and after a learned potential has taken the relaxation's first steps. No distortion of lower symmetry was looked for, except any that an order of spins or orbitals brings, so the crystal may be unstable against one.", "The relaxed crystal is itself among the listed phases, one from the Materials Project, and the Materials Project or the COD lists a sample in its space group.", "No moments survive from a start with parallel spins.", "The band gap is indirect, from the zone-boundary point k = (0.5, 0, 0) to Γ. The least direct gap lies at Γ. Here k is in the reciprocal axes of the conventional cell."]}, "run_times": {"relaxation_and_ground_state": ["r²SCAN single point, 2 runs (28 atoms, 24 k-points, spin-polarised): 26 to 28 s each on 4 vCPUs (AMD EPYC).", "r²SCAN single point (28 atoms, 100 k-points): 10 s on 16 vCPUs (AMD EPYC).", "r²SCAN relaxation, 2 runs (28 atoms): 8 s (18 k-points, 7 steps) and 17 s (24 k-points, 10 steps) on 16 vCPUs (AMD EPYC).", "r²SCAN single point with band energies (28 atoms, 24 k-points, bands at 57 k-points): 11 s on 16 vCPUs (AMD EPYC).", "r²SCAN single point with band energies, 2 runs (28 atoms, 24 k-points): 16 s (bands at 6 k-points) and 17 s (bands at 14 k-points) on 4 vCPUs (AMD EPYC).", "Together these used 18 vCPU-minutes."]}}